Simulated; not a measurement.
{"formula": "Pt2Au", "space_group": "I4/mmm", "property": "Bader charges", "method": {"name": "r²SCAN, with Bader's analysis of the density", "program": "our DFT code", "known_error": "In our tests on over 100 crystals, our DFT code's and VASP's mean charges of an element differed by 0.01 e in the median, and by about 0.3 e at most, in perchlorates, where our DFT code's match a calculation with all the electrons."}, "notes": ["A Bader charge is not an oxidation state: in a salt it's usually smaller, and in an alloy it also counts how the atoms share the space.", "Our own script averages the atoms' charges, and gives any maximum of the density on a bond between two like atoms of a non-metal or metalloid to those atoms.", "Electrons between the atoms, as in an electride, count as an atom's unless the density has a maximum there.", "The values leave out spin–orbit coupling."], "caution": "The crystal's structure or ground state is in some doubt; see the notes after the results.", "values": {"mean_charges_e": {"Pt": -0.02, "Au": 0.04}, "mean_basin_volumes_Å3": {"Pt": 15.9, "Au": 16.1}}, "structure": {"cell": {"a": 2.81, "c": 12.15}, "sites": [["Pt", "4e", 0, 0, 0.3297], ["Au", "2a", 0, 0, 0]], "relaxed_in": "r²SCAN", "starting_structure": "a calculated one from the Alexandria database"}, "ground_state": {"method": "r²SCAN", "program": "our DFT code", "energy_above_hull_meV_per_atom": 51, "magnetic_order": "none"}, "notes_on_the_results": {"notes": ["The remaining notes are on the crystal's structure and ground state.", "Another structure of this formula, one from Alexandria in space group P-3m1, lies 13 meV per atom below the crystal."]}, "run_times": {"this_property": ["Our DFT code, r²SCAN single point with Bader charges (3 atoms, 4,608 k-points): 28 s on 4 vCPUs (Intel Xeon)."]}}